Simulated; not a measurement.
{"series": "Adatoms on Ir(111) under 1.5% of biaxial compression", "what_changes": "the adatom", "about": "These values are gathered from the members' own records, and the series may have further members that aren't given here. A pair of members is compared in the methods that have both. The methods disagree on it if two put it in opposite orders, each by more than any stated margin, and it's otherwise too close to tell if one is within that margin. Signs are counted likewise. A percentage is null where the mean size is within the margin. Agreement between methods doesn't show that they're right.", "quantities": [{"quantity": "barrier for hopping, in the easiest direction, in eV", "methods_and_checks": ["Plane-wave PAW in the DFT code. Sites and paths were searched on a learned potential that was corrected to each member's first method, and were converged in every semilocal one, while any hybrid's values are single points. A barrier for hopping is the highest saddle on the lowest route that was found from the adatom's lowest site to a copy of it, less that site's energy. On flat faces, mostly of metals, r²SCAN+rVV10's barriers have a median error of 26% against 87 measurements, which misses our mark of 20%. No strained, capped, alloyed or partly covered metal was among them."], "members": [{"member": "Al", "r²SCAN+rVV10": 0.218, "PBEsol": 0.206, "RPBE": 0.186}, {"member": "Ti", "r²SCAN+rVV10": 0.395, "PBEsol": 0.388, "RPBE": 0.365}, {"member": "Mn", "r²SCAN+rVV10": 0.164, "PBEsol": 0.191, "RPBE": 0.16}, {"member": "Co", "r²SCAN+rVV10": 0.186, "PBEsol": 0.24, "RPBE": 0.185}, {"member": "Ni", "r²SCAN+rVV10": 0.246, "PBEsol": 0.212, "RPBE": 0.194}, {"member": "Cu", "r²SCAN+rVV10": 0.158, "PBEsol": 0.155, "RPBE": 0.129}, {"member": "Mo", "r²SCAN+rVV10": 0.527, "PBEsol": 0.536, "RPBE": 0.515}, {"member": "Ru", "r²SCAN+rVV10": 0.21, "PBEsol": 0.269, "RPBE": 0.227}, {"member": "Ag", "r²SCAN+rVV10": 0.103, "PBEsol": 0.108, "RPBE": 0.08}, {"member": "Ta", "r²SCAN+rVV10": 0.546, "PBEsol": 0.551, "RPBE": 0.529}, {"member": "W", "r²SCAN+rVV10": 0.639, "PBEsol": 0.646, "RPBE": 0.626}, {"member": "Ir", "r²SCAN+rVV10": 0.298, "PBEsol": 0.333, "RPBE": 0.319}, {"member": "Pt", "r²SCAN+rVV10": 0.289, "PBEsol": 0.273, "RPBE": 0.25}, {"member": "Au", "r²SCAN+rVV10": 0.16, "PBEsol": 0.163, "RPBE": 0.126}], "agreement": {"margin": 0.02, "all methods": {"on_each_member's_sign": {"agree": 14, "disagree": 0}, "on_each_pair's_order": {"agree": 79, "disagree": 3, "too_close_to_tell": 9}}, "PBEsol against r²SCAN+rVV10": {"on_each_member's_sign": {"agree": 14, "disagree": 0}, "on_each_pair's_order": {"agree": 79, "disagree": 3, "too_close_to_tell": 9}, "mean_difference": 0.00943, "mean_absolute_difference_as_percent_of_the_mean_size": 6.7, "mean_absolute_difference_in_changes_between_members_as_percent_of_their_mean_size": 16.0}, "RPBE against r²SCAN+rVV10": {"on_each_member's_sign": {"agree": 14, "disagree": 0}, "on_each_pair's_order": {"agree": 81, "disagree": 1, "too_close_to_tell": 9}, "mean_difference": -0.0177, "mean_absolute_difference_as_percent_of_the_mean_size": 7.8, "mean_absolute_difference_in_changes_between_members_as_percent_of_their_mean_size": 13.0}}}, {"quantity": "adsorption energy, in eV", "methods_and_checks": ["Plane-wave PAW in the DFT code. Sites and paths were searched on a learned potential that was corrected to each member's first method, and were converged in every semilocal one, while any hybrid's values are single points. An adsorption energy is from the clean slab and the free atom, and is negative where the atom binds. Against 26 measured adsorption energies of metal atoms, nearly all on metals, r²SCAN+rVV10's median error is 26% (0.53 eV; always guessing the measured median gives 15%), and it binds too strongly in 21. That misses our mark of 10%."], "members": [{"member": "Al", "r²SCAN+rVV10": -4.625, "PBEsol": -4.566, "RPBE": -3.821}, {"member": "Ti", "r²SCAN+rVV10": -6.306, "PBEsol": -7.052, "RPBE": -5.972}, {"member": "Mn", "r²SCAN+rVV10": -3.898, "PBEsol": -4.131, "RPBE": -3.227}, {"member": "Co", "r²SCAN+rVV10": -4.025, "PBEsol": -4.541, "RPBE": -3.348}, {"member": "Ni", "r²SCAN+rVV10": -4.037, "PBEsol": -4.592, "RPBE": -3.492}, {"member": "Cu", "r²SCAN+rVV10": -3.632, "PBEsol": -3.552, "RPBE": -2.717}, {"member": "Mo", "r²SCAN+rVV10": -4.611, "PBEsol": -5.617, "RPBE": -4.388}, {"member": "Ru", "r²SCAN+rVV10": -4.844, "PBEsol": -5.509, "RPBE": -4.182}, {"member": "Ag", "r²SCAN+rVV10": -2.941, "PBEsol": -2.83, "RPBE": -2.015}, {"member": "Ta", "r²SCAN+rVV10": -8.13, "PBEsol": -8.596, "RPBE": -7.261}, {"member": "W", "r²SCAN+rVV10": -6.413, "PBEsol": -7.165, "RPBE": -5.911}, {"member": "Ir", "r²SCAN+rVV10": -5.277, "PBEsol": -5.983, "RPBE": -4.601}, {"member": "Pt", "r²SCAN+rVV10": -5.143, "PBEsol": -5.358, "RPBE": -4.193}, {"member": "Au", "r²SCAN+rVV10": -3.398, "PBEsol": -3.299, "RPBE": -2.366}], "agreement": {"margin": 0.02, "all methods": {"on_each_member's_sign": {"agree": 14, "disagree": 0}, "on_each_pair's_order": {"agree": 84, "disagree": 5, "too_close_to_tell": 2}}, "PBEsol against r²SCAN+rVV10": {"on_each_member's_sign": {"agree": 14, "disagree": 0}, "on_each_pair's_order": {"agree": 85, "disagree": 4, "too_close_to_tell": 2}, "mean_difference": -0.394, "mean_absolute_difference_as_percent_of_the_mean_size": 9.2, "mean_absolute_difference_in_changes_between_members_as_percent_of_their_mean_size": 28.1}, "RPBE against r²SCAN+rVV10": {"on_each_member's_sign": {"agree": 14, "disagree": 0}, "on_each_pair's_order": {"agree": 85, "disagree": 3, "too_close_to_tell": 3}, "mean_difference": 0.699, "mean_absolute_difference_as_percent_of_the_mean_size": 14.5, "mean_absolute_difference_in_changes_between_members_as_percent_of_their_mean_size": 17.7}}}]}